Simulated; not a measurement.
{"formula": "RbGdMnO3", "space_group": "Cmcm", "property": "band gap", "method": {"name": "HSE06, without phonons or spin–orbit coupling", "program": "dft", "known_error": "In our tests on 44 magnetic insulators of 3d metals, HSE06 missed the measured gap, mostly an edge of absorption, by 0.7 eV on average, and was usually too wide."}, "notes": ["Whether the gap is direct is judged in the zone of the magnetic cell, which is twice as large as the crystal's primitive cell and folds its bands.", "Excitations within a partly filled d shell can absorb light far below this gap.", "HSE06 with spin–orbit coupling isn't set up here for magnets.", "The remaining notes are on the crystal's structure and ground state.", "r²SCAN+U can choose the wrong magnetic order, or give one to a crystal that really has none."], "caution": "The crystal's structure or ground state is in some doubt; see the notes after the results.", "structure": {"cell": {"a": 3.605, "b": 13.244, "c": 9.304}, "sites": [["Rb", "4c", 0, 0.2975, 0.25], ["Gd", "4a", 0, 0, 0], ["Mn", "4c", 0, 0.5723, 0.25], ["O", "4c", 0, 0.9785, 0.25], ["O", "8f", 0, 0.3935, 0.5464]], "relaxed_in": "r²SCAN+U (U = 1.7 eV on Mn)", "starting_structure": "a calculated one from the Open Quantum Materials Database"}, "values": {"band_gap_eV": 2.73, "gap_type": "indirect", "least_direct_gap_eV": 3.09, "band_gap_with_spin_orbit_eV": null, "sizes_of_the_largest_moments_within_atomic_spheres_μB": {"Gd": 6.87, "Mn": 3.82, "O": 0.14}}, "ground_state": {"method": "r²SCAN+U", "program": "dft", "energy_above_hull_meV_per_atom": 108, "band_gap_eV": 2.05, "magnetic_order": "antiferromagnetic", "kind_of_order_is_decided_in_this_method": false}, "notes_on_the_results": {"notes": ["The remaining notes are on the crystal's structure and ground state.", "The magnetic order is undecided, since the lowest states are too close to rank with confidence.", "The gap depends on the order: in r²SCAN+U and on the same k-points, another state, with a net moment of 2.0 μB per formula unit, has a gap that is 0.15 eV narrower."]}, "run_times": {"this_property": ["HSE06 single point with band energies (24 atoms, 24 k-points, bands at 5 k-points, spin-polarised): 37 s on 16 vCPUs (AMD EPYC)."]}}